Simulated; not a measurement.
{"formula": "La3InCrS7", "space_group": "P1", "property": "refractive index and optical absorption", "method": {"name": "r²SCAN by independent particles, moved to HSE06's gap, without excitons, local fields, phonons or spin–orbit coupling", "program": "dft", "known_error": "We have no test on magnets, and in our tests on 54 other crystals with direct gaps over 1.2 eV, it missed the refractive index measured below the gap by 3% on average."}, "notes": ["Spin–orbit coupling, which is left out, may change the gap and this spectrum.", "HSE06 can open a false gap in a magnetic chalcogenide, pnictide or intermetallic compound of V, Cr, Fe, Co or Ni that is really a metal, or make a real gap far too wide: in one of our tests three times the measured one.", "The onsets share the error of HSE06's gap. In our tests on 44 magnetic insulators of 3d metals, HSE06 missed the measured gap, mostly an edge of absorption, by 0.7 eV on average, and was usually too wide.", "Coordinates of k are in the reciprocal axes of the conventional cell.", "The remaining notes are on the crystal's structure and ground state.", "r²SCAN can choose the wrong magnetic order, or give one to a crystal that really has none."], "caution": "Some of these results are doubtful; see the notes after them.", "structure": {"cell": {"a": 6.327, "b": 10.187, "c": 10.208, "alpha": 119.58, "beta": 90.19, "gamma": 90.57}, "sites": [["La", "1a", 0, 0, 0], ["La", "1a", 0.0028, 0.0783, 0.4801], ["La", "1a", 0.0058, 0.6021, 0.0857], ["La", "1a", 0.4981, 0.4555, 0.7099], ["La", "1a", 0.5025, 0.8539, 0.6276], ["La", "1a", 0.5109, 0.3742, 0.2306], ["In", "1a", 0.4293, 0.8951, 0.186], ["In", "1a", 0.9302, 0.5648, 0.5232], ["Cr", "1a", 0.3081, 0.2293, 0.8611], ["Cr", "1a", 0.8068, 0.2321, 0.8585], ["S", "1a", 0.0279, 0.3207, 0.0904], ["S", "1a", 0.0678, 0.3574, 0.7673], ["S", "1a", 0.0908, 0.9976, 0.7207], ["S", "1a", 0.2594, 0.7423, 0.9376], ["S", "1a", 0.2633, 0.1437, 0.2819], ["S", "1a", 0.2631, 0.8019, 0.343], ["S", "1a", 0.3097, 0.5581, 0.5191], ["S", "1a", 0.5328, 0.4617, 0.9965], ["S", "1a", 0.5635, 0.0957, 0.945], ["S", "1a", 0.5915, 0.135, 0.6277], ["S", "1a", 0.7618, 0.3159, 0.4335], ["S", "1a", 0.7622, 0.7147, 0.7711], ["S", "1a", 0.7633, 0.6619, 0.3702], ["S", "1a", 0.809, 0.8924, 0.1868]], "relaxed_in": "r²SCAN", "starting_structure": "a guess, made by putting other elements into a known structure and scaling its cell"}, "values": {"refractive_index_at_long_wavelengths": 2.44, "electronic_permittivity": 5.97, "refractive_index_at_589_nm": 2.6, "refractive_index_at_589_nm_by_polarisation": {"at 52° from c": 2.55, "at 16° from b": 2.57, "at 29° from a": 2.67}, "birefringence_at_long_wavelengths": 0.057, "birefringence_at_589_nm": 0.114, "abbe_number": null, "onset_of_direct_absorption_at_1_per_μm_eV": 2.23, "onset_above_band_gap_eV": 0.1, "onset_of_direct_absorption_at_10_per_μm_eV": 4.24, "direct_absorption_at_589_nm_per_μm": 0, "efficiency_of_an_ideal_solar_cell_0.5_μm_thick_by_direct_absorption_percent": 9.5}, "ground_state": {"method": "r²SCAN", "program": "dft", "energy_above_hull_meV_per_atom": 28, "magnetic_order": "ferrimagnetic"}, "notes_on_the_results": {"notes": ["Every transition is moved up by 1.41 eV, which makes the least direct gap 2.21 eV, as in HSE06. The band gap in HSE06 is 2.13 eV, and without phonons nothing is absorbed between the two.", "The transition across r²SCAN's least direct gap, at a point near k = (−0.31, 0.01, 0.25), is weak: its Kane energy 2|p|²/m is 0.01 eV, as a mean over polarisations. That is summed over the 2 transitions within about 0.03 eV of the lowest. The first transition at that point whose mean Kane energy is 1 eV or more lies 2.52 eV higher.", "The polarisations' onsets lie close together: their spread, from where one reaches 1 per μm to where all do, is 0.01 eV.", "Up to 9 eV, the mean ε₂, smoothed by 0.1 eV, has peaks of 1.3 at 3.1 eV and 8.9 at 6.1 eV.", "The mean index rises by 0.1405 from 656 to 486 nm, for an Abbe number of 11.4, which doesn't count, since the crystal absorbs at or near those wavelengths.", "Sunlight (AM1.5G) offers 11.8 mA/cm² above the band gap of 2.13 eV, of which a film 500 nm thick on a mirror, with no reflection at its front, absorbs 5.7 by direct transitions. With only the radiative loss of a perfect absorber with that gap, a film's efficiency would be 9.5%. That is as uncertain as the absorption near the edge.", "The shift exceeds the gap that it corrects, so the strength of the absorption near the edge is uncertain. Where that absorption is strong, the index is uncertain too, even at long wavelengths. In a magnet one shift for all transitions is crude, and those within an ion's own shell, which colour many such crystals, are missing. r²SCAN misplaces the f levels of La, so the transitions from or to them are unreliable.", "The remaining notes are on the crystal's structure and ground state.", "The crystal's relaxation began in space group P6_3 with 24 atoms in the primitive cell, and didn't keep that symmetry.", "Its opposed Cr moments are equal, as in an antiferromagnet, and it counts as ferrimagnetic only because no symmetry relates their sites.", "Against the structure on which the magnetic orders were first compared, the lowest one's relaxation strains the crystal by up to 1.0% and shifts atoms by up to 0.25 Å.", "Without a U, the gap in r²SCAN of a compound with moments on an open d shell can be several times too narrow."]}, "run_times": {"this_property": ["HSE06 single point with band energies (24 atoms, 12 k-points, bands at 7 k-points, spin-polarised): 79 s on 32 vCPUs (AMD EPYC).", "r²SCAN single point with independent-particle optics (24 atoms, 80 k-points, 40-point k-mesh for the optics, 289 bands, k·p interpolation between the k-points, spin-polarised): 3.6 min on 16 vCPUs (AMD EPYC).", "r²SCAN single point with independent-particle optics (24 atoms, 80 k-points, 1 k-point for the optics, 118 empty bands, spin-polarised): 4.5 min on 16 vCPUs (AMD EPYC).", "Together these used 2.9 vCPU-hours."]}}